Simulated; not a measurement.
{"material": "amorphous Si₈₄B₁₆ oxynitride with 52% N", "nominal_atomic_percent": {"B": 6.34, "N": 31.4, "O": 28.98, "Si": 33.28}, "how_its_cells_were_made": "The learned potential PET-MAD-S 1.6 cooled 6 melts of about 97 atoms (starting temperature 3900 to 4400 K) at 110 to 120 K/ps, with its pressure corrected to DFT's, to 45% of their starting temperature, and then to 300 K in a few ps. VASP, in r²SCAN+rVV10 without spin, then relaxed each glass's atoms and volume at 0 K. Springs kept the hot anions from pairing. So fast a quench leaves more disorder than a real glass has, and the composition may really crystallise or unmix.", "caution": "Some of these results are doubtful; see the notes after them.", "cells": 6, "density": {"method": "The volume that VASP's r²SCAN+rVV10 gave after the learned potential's quench.", "known_error": "It was 4% from the measured density (root mean square) in 45 oxide glasses and dense films.", "g_per_cm3": 2.68}, "thermal_conductivity": {"method": "Calculated by the harmonic theory of Allen and Feldman, in r²SCAN+rVV10 without spin, by our plane-wave PAW DFT code. That relaxed each cell's atoms again at its volume, to 0.003 eV/Å, and found its force constants by perturbation theory, at 500 eV and Γ. They were interpolated to 4×4×4 wavevectors, with the long-ranged forces of the Born charges. A mode's diffusivity sums its couplings to the others by the heat flux, and we gave that sum's delta function a Gaussian's standard deviation of 1.7 to 1.9 meV, which is four spacings of the lower half of the modes. The modes have Bose–Einstein statistics, and the structure is frozen at every temperature. Anharmonicity, the long free paths of sound waves, any electrons' heat and a film's interfaces are left out.", "known_error": "It usually reads low, and it failed its check on films. For about 55 bulk oxide glasses at room temperature, it gave a median 0.8 of the measured value, and 0.65 to 1.1 for eight in ten. About a quarter of those were measured as diffusivities, which we multiplied by our own heat capacities. For 19 oxide and nitride films the median was 0.8 too, but that range was 0.5 to 1.6, and it predicted the changes between one laboratory's films no better than assuming none. In–Zn and In–Ga–Zn oxides read 0.45 to 0.75, and no oxide of Hf or Zr could be checked. Other temperatures are nearly unchecked, and the cold values can be much lower still, as Si₃N₄'s was at 100 K.", "numerical_tests": "In tests on three to fourteen oxide cells each, other k-points, a higher cutoff or HSE06 moved the value at 300 K by under 2%. Twice the atoms moved Al₂O₃'s by 2%, and SiO₂'s by −1 ± 8%. VASP's force constants, with our own sum, agreed within 3% in two cells.", "cautions": ["Some of these results are doubtful; see the notes after them."], "at_300_k_w_per_m_k": 1.08, "its_standard_error_over_the_cells": 0.03, "by_cell_at_300_k_w_per_m_k": {"1": 1.0, "2": 1.05, "3": 1.18, "4": 1.04, "5": 1.06, "6": 1.18}, "thermal_diffusivity_at_300_k_mm2_per_s": 0.558, "by_temperature_w_per_m_k": {"100 K": 0.43, "150 K": 0.665, "200 K": 0.844, "250 K": 0.98, "300 K": 1.08, "400 K": 1.23, "500 K": 1.32, "600 K": 1.38}, "notes_on_the_results": {"cautions": ["In cells 2 and 6, halving or doubling the Gaussian changes the value at 100 K by 10 to 11%."]}}, "minimum_thermal_conductivity": {"method": "Cahill and Pohl's formula, for comparison, with the speeds of sound from Voigt's averages of VASP's r²SCAN+rVV10 elastic constants. For those a learned potential proposed how the ions follow a strain.", "known_error": "For about 75 oxides and nitrides, the value at 300 K was a median 1.0 times the measured one, and 0.7 to 1.6 for eight in ten. Such cells' Young's moduli average about a fifth under the measured ones, so the speeds are probably a tenth low.", "longitudinal_and_transverse_speeds_km_per_s": [8.24, 4.77], "at_300_k_w_per_m_k": 1.4, "at_high_temperature_w_per_m_k": 1.9}, "thermodynamics": {"method": "Our harmonic sums over the same r²SCAN+rVV10 modes of our DFT code, at constant volume.", "known_error": "They weren't checked against measurements. They leave out anharmonicity, expansion, the glass transition and the configurational entropy.", "heat_capacity_j_per_g_k": {"100 K": 0.204, "150 K": 0.358, "200 K": 0.498, "250 K": 0.62, "300 K": 0.725, "400 K": 0.886, "500 K": 0.996, "600 K": 1.07}, "vibrational_entropy_at_300_k_j_per_k_and_mole_of_atoms": 11.2, "zero_point_energy_mev_per_atom": 112.0}, "vibrations": {"method": "Our sums over the same harmonic r²SCAN+rVV10 modes and Allen–Feldman diffusivities of our DFT code, with the cells pooled. A participation ratio is 1 where all atoms share a mode's energy equally.", "known_error": "They weren't checked against measurements. In four cells of various glasses, VASP's wavenumbers agreed within about 5 cm⁻¹ (root mean square). So small a cell describes the lowest band poorly, and overstates a localised mode's participation ratio.", "columns": ["per cent of the modes", "their mean diffusivity in mm²/s", "per cent of the conductivity at 300 K", "their mean participation ratio at Γ", "per cent of the infrared intensity at Γ, by the Born charges of every cell"], "by_wavenumber_per_cm": {"0 to 100": [2.2, 1.347, 9.6, 0.36, 0.0], "100 to 200": [9.0, 0.805, 22.4, 0.45, 0.3], "200 to 300": [11.3, 0.672, 21.8, 0.47, 0.9], "300 to 400": [12.6, 0.572, 18.5, 0.48, 3.1], "400 to 500": [11.4, 0.449, 11.5, 0.46, 6.4], "500 to 600": [7.4, 0.394, 5.5, 0.42, 4.2], "600 to 700": [7.9, 0.345, 4.1, 0.34, 5.3], "700 to 800": [7.9, 0.274, 2.6, 0.33, 8.4], "800 to 900": [7.7, 0.212, 1.5, 0.24, 18.2], "900 to 1000": [6.9, 0.199, 1.0, 0.18, 16.7], "1000 to 1100": [6.6, 0.234, 0.8, 0.19, 15.4], "1100 to 1200": [4.7, 0.266, 0.5, 0.15, 9.3], "1200 to 1300": [2.5, 0.161, 0.1, 0.08, 4.1], "1300 to 1400": [0.9, 0.071, 0.0, 0.04, 2.2], "1400 to 1500": [0.7, 0.069, 0.0, 0.03, 2.5], "1500 to 1600": [0.1, 0.034, 0.0, 0.03, 0.4], "1600 to 1700": [0.1, 0.041, 0.0, 0.02, 0.3], "1800 to 1900": [0.2, 0.051, 0.0, 0.04, 1.0], "1900 to 2000": [0.2, 0.032, 0.0, 0.03, 1.1]}}, "dielectric_response": {"method": "Perturbation theory in r²SCAN+rVV10 by our DFT code, on a shifted 2×2×2 mesh, with the ions' part from the harmonic modes at Γ. One soft mode can dominate that part in a cell, so these are medians over every cell.", "known_error": "These weren't themselves checked against measurements. In 356 oxide cells both constants were a median 2% above those of a method in VASP, whose static constant erred by about 25% against measured oxides. That one was 1.6 to 1.8 times too high for five of nine films with much La or Zr, and only 0.4 to 0.6 of the four highest measured constants, those of Nb₂O₅, SrTa₂O₆, LaLuO₃ and a bismuth borate.", "electronic_dielectric_constant": 3.13, "static_dielectric_constant": 6.01, "mean_born_charges_e": {"B": 2.06, "N": -2.14, "O": -1.85, "Si": 3.23}}, "notes_on_the_results": {"caution": ["In these cells, as last relaxed in r²SCAN+rVV10 by our DFT code, boron has only two neighbours within 2 Å at 6 of 37 sites. The learned potential's fast quench often leaves such atoms, which a real glass needn't have. In r²SCAN+rVV10, cells with them typically have a harmonic mode at 1,800 to 2,100 cm⁻¹, which cells without them lack."]}, "run_times": ["r²SCAN+rVV10 relaxation, perturbation theory with a field and Allen–Feldman sums in our DFT code, 6 runs (96 to 101 atoms): 309 to 421 s each on 16 vCPUs (AMD EPYC)."]}